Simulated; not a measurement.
{"formula": "Na2UN3", "space_group": "C2/m", "property": "spin–orbit splittings at the band edges", "method": {"name": "r²SCAN with spin–orbit coupling", "program": "dft", "known_error": "In our tests on 11 semiconductors with no atom heavier than tellurium, r²SCAN's split-off energies were typically 5% under the measured ones (in Carrier and Wei, arXiv:cond-mat/0403409), while its gaps are usually too narrow, and its spin splittings have had only one test against measurement (Sakano et al., arXiv:1205.3005)."}, "notes": ["The bands, and so the gap, were made self-consistent with spin–orbit coupling, with no atom moved.", "The crystal has an inversion, which with time reversal keeps every level twofold, so no band's spins are split.", "Coordinates of k are in the reciprocal axes of the conventional cell.", "The remaining notes are on the crystal's structure and ground state.", "In our tests against measurement, r²SCAN bound U₂N₃ too strongly, by 0.12 to 0.15 eV per atom, though it had UN's formation energy right.", "The ground state's two gaps alone don't show whether spin–orbit coupling has inverted the bands.", "With spin–orbit coupling a gap in r²SCAN is usually too narrow, unless the bands are inverted, so it needn't be nearer the real one than the gap without."], "caution": "Some of these results are doubtful; see the notes after them.", "values": {"r²SCAN_gap_without_the_coupling_eV": 0.38, "r²SCAN_gap_with_the_coupling_eV": 0.25, "valence_top_at": "near k = (0, 0, 0.33)", "conduction_bottom_at": "Γ", "valence_spin_splitting_meV": 0, "valence_spin_splitting_coefficient_α_eV_Å": 0, "conduction_spin_splitting_meV": 0, "conduction_spin_splitting_coefficient_α_eV_Å": 0}, "structure": {"cell": {"a": 5.761, "b": 10.72, "c": 5.88, "beta": 106.41}, "sites": [["Na", "2a", 0, 0, 0], ["Na", "2d", 0, 0.5, 0.5], ["Na", "4g", 0, 0.3405, 0], ["U", "4h", 0, 0.1595, 0.5], ["N", "4i", 0.1918, 0, 0.6927], ["N", "8j", 0.2098, 0.1823, 0.2975]], "relaxed_in": "r²SCAN", "starting_structure": "a calculated one from the Alexandria database"}, "ground_state": {"method": "r²SCAN", "program": "dft", "energy_above_hull_meV_per_atom": 63, "magnetic_order": "none"}, "notes_on_the_results": {"notes": ["In so narrow a gap the coupling may have inverted the bands, which this calculation doesn't check.", "Without the coupling, the valence edge at the zone-boundary point k = (0, 0, 0.5) has three levels within 810 meV. With it, the second pair of levels there lies 505 meV lower than the first, and the third 1.06 eV lower. The closest fit to one threefold level has a split-off energy of 585 meV. That doesn't count as a value, since levels so far apart may be unrelated, and fit by chance.", "Without the coupling, the conduction edge isn't a threefold level that lies clear of the other bands, so it gets no split-off energy.", "The remaining notes are on the crystal's structure and ground state.", "In r²SCAN, a gap as narrow as this crystal's is often half the real one, or less."]}, "run_times": {"this_property": ["r²SCAN+SOC single point with band energies (12 atoms, 96 k-points, with a search for the band edges over many further k-points): 13 s on 16 vCPUs (Intel Xeon)."]}}